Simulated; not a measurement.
{"material": "amorphous SiO₂/largely crystalline HfO₂ with an oxide layer of 75% C and 25% Ag", "family": "dipole layers between amorphous silica and largely crystalline hafnia", "design": {"dopant": "C", "codopant": "Ag", "share": 25}, "added_cations_1e14_per_cm2": {"Ag": 1.81, "C": 5.44}, "method": "Learned potentials made this structure. NEP89 quenched the two films, and PET-MAD relaxed them, and then, with every mass set to 25 u, melted the middle of the stack at 5000 K, held it at 3200 K for 4.5 ps, cooled it to 1400 K in 9 ps and then to 100 K, and relaxed it. r²SCAN at 500 eV (PAW, Γ point, dipole correction) then relaxed it for up to 12 steps, towards 0.12 eV/Å. Atoms tagged 0 stayed where the potentials put them, and those tagged 2 moved as one body. The undoped stacks' and crystalline oxides' values were calculated beforehand in the DFT code, with the same PAW files. A threshold shift is the vacuum step of a blank, which is the same stack with a layer of HfO₂, less this stack's. In trials with C alone, no chain of bonds joined the silica to the hafnia in 12 of 16 cells. The shift of such a cell is that of two separate faces with the oxide between them, and not of a bonded gate stack. About half of the carbon was free CO₂.", "check_against_measurements": "This method missed its check: for six elements, differences between mean shifts were 0.32 V off, where 0.25 was allowed and predicting no change gives 0.44. That supports a large change's direction, and not its size. The other quantities are unchecked. No measured shift was compared for Ag. No measured shift was compared for C.", "limits": "There is no silicon channel, gate metal or fixed charge, and the layer was put at the interface by hand. The potentials have no explicit long-range electrostatics. PET-MAD's energies favour large dipoles more than r²SCAN's do, so it probably exaggerates differences between layers. The slab's free faces can set its gap. The melt's height is fixed by an assumed volume for each oxide, which the added thickness mostly repeats.", "note": "This is one small glass. Its step scatters from glass to glass by 0.6 to 1.2 V, depending on the layer, so only the mean of many is a prediction. A state's shares are as the DFT code divides it among the atoms, and another division would give other shares.", "zero_of_the_shifts": "The blank only adds HfO₂ to HfO₂, which should shift nothing, yet its vacuum step lies 0.26 ± 0.05 V from that of the stack with no layer, for an unknown cause. So the zero of these shifts is unsure by about that much, and those from the blank were mostly more negative than the measured ones.", "threshold_shift_of_all_cells_V": {"mean": -0.97, "standard_error": 0.121, "cells": 117, "mean_from_the_stack_with_no_layer": -0.696}, "r2SCAN": {"vacuum_step_hafnia_less_silica_eV": 0.857, "slab_gap_eV": 2.014, "highest_filled_state_shares": {"Si": 0.0, "O": 0.39, "Hf": 0.03, "C": 0.0, "Ag": 0.57}, "lowest_empty_state_shares": {"Si": 0.13, "O": 0.56, "Hf": 0.0, "C": 0.0, "Ag": 0.31}, "threshold_shift_V": -2.23, "largest_force_left_eV_per_angstrom": 0.356, "dopants": {"Ag": {"effective_coordination_number": 3.88, "oxygen_bond_angstrom": 2.372, "share_of_its_oxygens_on_Si": 0.22, "share_of_its_oxygens_on_Hf": 0.67}, "C": {"effective_coordination_number": 2.15, "oxygen_bond_angstrom": 1.18, "share_of_its_oxygens_on_Si": 0.08, "share_of_its_oxygens_on_Hf": 0.31}}, "Si_O_Si_bridges": 47, "oxygens_on_one_Si": 2, "O_O_bonds": 0}, "structure_from_the_learned_potentials": {"cell_angstrom": [10.5, 10.5, 30.0], "elements": "Si Si Si O Si O Si O O O O Si Si Si Si O O Si O Si Si O O Si O Si O O Si O O Si O Si O Si Si O Si Si Si O O O O O O O O Si O O O O Si O O O O O O O O O O O O O O O O O O Hf Hf O O O O O O O O O Hf O O O O O O O O Hf O O O Hf O Hf O O Hf O Hf Hf Hf O O O Hf O O Hf Hf O O Hf O O Hf Hf O O O Hf Hf O O Hf Hf O Hf O O O O Hf Hf O O Hf O O O O C Ag C C O O Ag O O O O O C O O C O O C", "tags": "101111000111011101011101101001101000010001110000010101001001000001010111211112112111222122212111221211221122222222112222112121111211212112121221111111111111111111111", "positions_angstrom": [[2.908, 7.015, 11.285], [4.583, 10.281, 6.242], [5.584, 6.08, 11.189], [0.719, 0.379, 11.256], [9.831, 8.687, 12.229], [8.4, 3.743, 10.175], [7.96, 3.932, 8.628], [3.571, 0.845, 5.484], [2.392, 4.998, 7.746], [3.008, 0.178, 12.554], [5.901, 6.881, 9.796], [8.41, 6.196, 11.966], [2.43, 1.911, 6.001], [4.173, 0.529, 11.41], [4.502, 3.216, 10.521], [3.192, 0.708, 10.046], [4.439, 0.126, 7.845], [1.872, 4.323, 11.714], [9.932, 1.533, 7.501], [9.403, 3.619, 11.439], [9.626, 0.714, 11.34], [4.345, 6.744, 11.981], [4.771, 2.489, 9.023], [1.746, 9.828, 12.014], [5.44, 4.505, 10.796], [3.667, 1.329, 8.647], [3.175, 6.518, 9.767], [2.744, 3.464, 5.573], [8.448, 7.494, 6.799], [9.096, 7.388, 12.826], [5.296, 9.956, 11.278], [3.612, 7.319, 6.529], [1.866, 5.937, 11.94], [7.721, 10.218, 6.061], [0.664, 5.128, 5.88], [2.115, 6.365, 8.578], [6.062, 6.389, 8.268], [9.298, 2.128, 12.049], [2.249, 4.91, 6.121], [8.604, 1.15, 8.354], [9.87, 1.815, 5.897], [2.976, 3.788, 10.666], [10.173, 8.423, 10.63], [8.743, 6.389, 10.36], [9.361, 3.34, 5.559], [0.924, 1.578, 5.432], [7.606, 2.42, 8.169], [9.434, 7.773, 8.077], [8.337, 8.736, 5.759], [9.865, 7.254, 9.555], [4.711, 6.505, 7.408], [4.718, 2.076, 11.651], [7.852, 10.403, 7.673], [8.914, 10.029, 12.207], [9.651, 4.77, 6.303], [9.295, 4.494, 7.876], [0.662, 6.356, 9.259], [6.132, 10.405, 5.715], [3.072, 6.178, 5.473], [8.962, 4.77, 12.49], [4.128, 8.732, 5.943], [7.008, 7.414, 7.493], [8.808, 6.131, 5.969], [6.715, 4.896, 8.257], [2.352, 7.602, 7.539], [0.706, 9.046, 13.03], [8.712, 0.802, 5.317], [2.398, 8.534, 11.236], [2.51, 1.845, 7.628], [8.975, 0.753, 9.853], [6.832, 6.256, 12.182], [0.46, 3.865, 11.091], [8.595, 1.669, 24.609], [3.524, 6.935, 20.471], [8.146, 10.427, 20.46], [9.733, 5.09, 21.013], [5.563, 4.926, 16.767], [8.565, 3.419, 22.655], [4.237, 1.714, 20.946], [1.396, 1.787, 17.582], [0.911, 8.655, 24.683], [3.817, 9.9, 15.657], [3.958, 3.251, 18.659], [10.19, 6.922, 19.123], [4.72, 5.157, 23.139], [8.599, 8.661, 24.619], [8.562, 10.408, 22.663], [1.455, 4.718, 17.6], [5.84, 3.41, 22.843], [3.35, 1.661, 24.621], [8.568, 6.919, 22.653], [9.594, 10.371, 18.905], [0.595, 6.913, 22.854], [3.195, 3.579, 20.533], [2.122, 5.451, 20.329], [6.71, 3.383, 18.981], [3.351, 8.652, 24.609], [7.309, 6.91, 24.235], [4.278, 1.608, 16.186], [9.975, 5.165, 23.14], [1.375, 3.079, 20.052], [4.475, 8.676, 21.078], [7.304, 3.414, 24.235], [3.316, 6.89, 22.661], [8.45, 6.896, 20.447], [3.296, 10.232, 20.446], [9.975, 8.66, 23.152], [3.31, 10.414, 22.664], [3.311, 3.401, 22.655], [3.349, 5.148, 24.615], [9.976, 1.662, 23.147], [0.909, 1.663, 24.677], [0.906, 5.163, 24.673], [7.307, 10.412, 24.243], [6.028, 5.3, 19.168], [7.003, 1.674, 20.889], [0.588, 3.412, 22.857], [2.06, 10.408, 24.253], [6.16, 8.658, 24.667], [0.589, 10.41, 22.869], [8.224, 3.375, 20.565], [2.533, 3.244, 17.051], [6.154, 5.161, 24.664], [2.292, 8.373, 19.787], [8.596, 5.169, 24.606], [0.433, 4.968, 19.312], [5.651, 1.646, 19.326], [9.54, 3.406, 18.967], [6.416, 4.214, 14.735], [2.059, 6.904, 24.246], [0.396, 8.863, 19.388], [4.246, 0.209, 18.837], [4.719, 1.662, 23.145], [7.224, 5.203, 20.812], [6.157, 1.667, 24.668], [9.571, 1.652, 20.971], [7.395, 8.587, 20.573], [4.727, 8.656, 23.142], [0.215, 1.644, 19.161], [5.835, 10.411, 22.859], [1.681, 2.659, 15.098], [2.059, 3.408, 24.244], [5.841, 6.907, 22.844], [4.604, 5.089, 20.929], [7.003, 0.163, 15.335], [3.217, 4.2, 15.081], [1.272, 7.977, 16.2], [5.88, 8.675, 18.592], [5.982, 4.57, 15.737], [2.356, 3.507, 14.456], [9.102, 9.692, 15.506], [1.402, 0.192, 20.01], [6.412, 9.561, 9.524], [7.462, 6.514, 18.692], [1.588, 7.302, 15.332], [9.88, 8.686, 21.036], [0.958, 8.674, 17.087], [4.616, 6.724, 18.862], [8.362, 6.597, 15.868], [7.38, 7.166, 15.63], [9.337, 6.009, 16.083], [8.054, 10.183, 15.42], [2.162, 3.609, 13.155], [6.916, 0.23, 18.839], [4.053, 0.491, 15.921]]}, "structure_after_r2SCAN": {"cell_angstrom": [10.5, 10.5, 30.0], "elements": "Si Si Si O Si O Si O O O O Si Si Si Si O O Si O Si Si O O Si O Si O O Si O O Si O Si O Si Si O Si Si Si O O O O O O O O Si O O O O Si O O O O O O O O O O O O O O O O O O Hf Hf O O O O O O O O O Hf O O O O O O O O Hf O O O Hf O Hf O O Hf O Hf Hf Hf O O O Hf O O Hf Hf O O Hf O O Hf Hf O O O Hf Hf O O Hf Hf O Hf O O O O Hf Hf O O Hf O O O O C Ag C C O O Ag O O O O O C O O C O O C", "tags": "101111000111011101011101101001101000010001110000010101001001000001010111211112112111222122212111221211221122222222112222112121111211212112121221111111111111111111111", "positions_angstrom": [[2.888, 6.967, 11.298], [4.583, 10.281, 6.242], [5.572, 6.062, 11.189], [0.722, 0.356, 11.249], [9.797, 8.701, 12.219], [8.324, 3.751, 10.183], [7.96, 3.932, 8.628], [3.571, 0.845, 5.484], [2.392, 4.998, 7.746], [2.991, 0.146, 12.549], [5.888, 6.87, 9.797], [8.408, 6.191, 11.964], [2.43, 1.911, 6.001], [4.146, 0.529, 11.42], [4.474, 3.215, 10.508], [3.191, 0.685, 10.034], [4.439, 0.126, 7.845], [1.806, 4.251, 11.58], [9.932, 1.533, 7.501], [9.382, 3.629, 11.398], [9.637, 0.727, 11.337], [4.332, 6.721, 11.983], [4.771, 2.489, 9.023], [1.726, 9.797, 12.026], [5.411, 4.496, 10.792], [3.667, 1.329, 8.647], [3.169, 6.521, 9.764], [2.744, 3.464, 5.573], [8.448, 7.494, 6.799], [9.064, 7.405, 12.802], [5.283, 9.96, 11.29], [3.612, 7.319, 6.529], [1.854, 5.855, 11.899], [7.721, 10.218, 6.061], [0.664, 5.128, 5.88], [2.115, 6.365, 8.578], [6.062, 6.389, 8.268], [9.324, 2.148, 12.02], [2.249, 4.91, 6.121], [8.604, 1.15, 8.354], [9.87, 1.815, 5.897], [2.942, 3.769, 10.541], [10.164, 8.425, 10.624], [8.737, 6.385, 10.352], [9.361, 3.34, 5.559], [0.924, 1.578, 5.432], [7.606, 2.42, 8.169], [9.434, 7.773, 8.077], [8.337, 8.736, 5.759], [9.861, 7.253, 9.557], [4.711, 6.505, 7.408], [4.67, 2.076, 11.638], [7.852, 10.403, 7.673], [8.893, 10.045, 12.168], [9.651, 4.77, 6.303], [9.295, 4.494, 7.876], [0.66, 6.365, 9.246], [6.132, 10.405, 5.715], [3.072, 6.178, 5.473], [8.99, 4.774, 12.467], [4.128, 8.732, 5.943], [7.008, 7.414, 7.493], [8.808, 6.131, 5.969], [6.715, 4.896, 8.257], [2.352, 7.602, 7.539], [0.665, 9.046, 13.034], [8.712, 0.802, 5.317], [2.373, 8.486, 11.275], [2.51, 1.845, 7.628], [8.996, 0.759, 9.842], [6.826, 6.233, 12.173], [0.389, 3.899, 10.895], [7.378, 0.946, 24.081], [2.315, 6.216, 19.932], [6.957, 9.706, 19.928], [8.531, 4.357, 20.478], [4.868, 4.329, 16.26], [7.348, 2.696, 22.126], [3.03, 0.989, 20.426], [0.116, 1.071, 16.934], [-0.307, 7.932, 24.154], [2.7, 9.013, 15.512], [2.827, 2.57, 18.176], [8.991, 6.199, 18.592], [3.502, 4.434, 22.61], [7.381, 7.938, 24.09], [7.345, 9.685, 22.134], [0.228, 4.043, 17.054], [4.622, 2.687, 22.314], [2.132, 0.938, 24.093], [7.351, 6.196, 22.125], [8.396, 9.635, 18.346], [-0.622, 6.19, 22.325], [2.004, 2.869, 20.042], [0.915, 4.714, 19.825], [5.542, 2.664, 18.48], [2.134, 7.929, 24.081], [6.092, 6.187, 23.707], [2.967, 0.798, 15.829], [8.758, 4.442, 22.612], [0.244, 2.342, 19.381], [3.263, 7.947, 20.539], [6.086, 2.692, 23.707], [2.099, 6.168, 22.133], [7.248, 6.189, 19.924], [2.088, 9.51, 19.924], [8.758, 7.937, 22.624], [2.092, 9.691, 22.136], [2.093, 2.678, 22.127], [2.132, 4.425, 24.087], [8.758, 0.94, 22.619], [-0.309, 0.94, 24.149], [-0.312, 4.44, 24.145], [6.089, 9.689, 23.715], [4.834, 4.578, 18.666], [5.806, 0.945, 20.383], [-0.63, 2.69, 22.328], [0.843, 9.685, 23.724], [4.942, 7.935, 24.138], [-0.629, 9.687, 22.341], [7.04, 2.658, 20.038], [1.343, 2.544, 16.692], [4.937, 4.438, 24.136], [1.09, 7.65, 19.244], [7.378, 4.446, 24.077], [-0.763, 4.256, 18.793], [4.474, 0.939, 18.822], [8.35, 2.693, 18.427], [5.432, 3.926, 14.045], [0.841, 6.181, 23.717], [-0.802, 8.137, 18.855], [3.052, -0.504, 18.326], [3.501, 0.939, 22.616], [6.029, 4.492, 20.294], [4.939, 0.944, 24.14], [8.388, 0.935, 20.413], [6.197, 7.883, 20.058], [3.51, 7.933, 22.614], [-0.996, 0.909, 18.581], [4.617, 9.688, 22.33], [0.87, 2.346, 14.509], [0.842, 2.686, 23.715], [4.624, 6.184, 22.316], [3.407, 4.373, 20.41], [5.851, 0.348, 15.086], [2.588, 3.583, 15.086], [0.251, 7.114, 15.759], [4.649, 7.962, 18.025], [5.13, 4.114, 15.147], [1.818, 3.114, 14.204], [7.804, 9.591, 15.169], [0.208, -0.525, 19.423], [6.417, 9.676, 9.551], [6.247, 5.832, 18.19], [0.667, 6.398, 14.965], [8.688, 7.975, 20.497], [-0.172, 7.873, 16.541], [3.381, 5.947, 18.315], [6.759, 6.832, 15.504], [5.73, 7.37, 15.507], [7.777, 6.283, 15.461], [6.827, 10.219, 15.137], [2.053, 3.398, 12.923], [5.748, -0.453, 18.294], [2.819, -0.356, 15.709]]}, "run_times": ["melt and quench of 2 cells with the learned potential PET-MAD, 64 runs (165 atoms): 2,186 to 5,695 s each on 4 vCPUs (AMD EPYC, Intel Xeon).", "r²SCAN relaxation, 126 runs (165 atoms): 220 to 1,682 s each on 16 vCPUs (AMD EPYC, Intel Xeon).", "HSE06 single point, 4 runs (165 atoms): 579 to 944 s each on 16 vCPUs (AMD EPYC, Intel Xeon)."]}